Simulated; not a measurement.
{"formula": "MnWO4", "space_group": "C2/c", "property": "orbital make-up of the electronic states", "method": {"name": "r²SCAN+U (U = 1.7 eV on Mn and 3 eV on W), with Löwdin's projections of the states", "program": "our DFT code", "known_error": "In our tests on eleven compounds of Cr to Ni, VASP's U, which acts on other orbitals than our DFT code's, gave the d states 1 to 9 points more of the valence edge, in one made the lowest empty state another band's, and moved the d states' centre up by up to 0.4 eV and the anion's p down by up to 0.6 in the five where those were compared, while another choice of orbitals often changes a share by 10 to 60% of itself."}, "notes": ["Our DFT code projects the states on free atoms' orbitals, made orthogonal by Löwdin's method, and our own script averages over energy, so counts and shares are approximate.", "A shell's centre is the mean energy of the middle 80% of its filled states, over all its element's atoms, and its marks are the means around their 10% and 90% points. Its count includes its share of the bonds, so a formally empty shell has one too.", "What a shell has below the lowest energy that is counted, as in the 2s bands of N, O and F, is left out, so its count can be short.", "Energies are from the valence-band top, and states are counted down to −12 eV. A shell may have gaps between its marks, so its centre is a mean and needn't be a level. Weight in a distant band can pull a mark far out, and the centre too.", "The U lowers the filled states of the shell that it acts on and raises the empty ones, so these figures depend on its size.", "The shares of the highest filled and the lowest empty state are means over any states that are degenerate with them. Those within 0.3 eV can differ, since a flatter band nearby can outweigh that state.", "The rest of the states lies in shells that aren't named, such as most elements' outer s, or in no orbital, as between the atoms. Most metals' empty p shells aren't projected on, so their neighbours' counts and shares take in part of that weight.", "These states are calculated without spin–orbit coupling, which would split W 5d.", "The remaining notes are on the crystal's structure and ground state.", "In our tests on oxides of divalent Mn or Ni, the gap in r²SCAN with a U was mostly too narrow, by up to 1.8 eV.", "r²SCAN+U can choose the wrong magnetic order, or give one to a crystal that really has none."], "caution": "The crystal's structure or ground state is in some doubt; see the notes after the results.", "structure": {"cell": {"a": 11, "b": 5.729, "c": 4.93, "beta": 113.23}, "sites": [["Mn", "4c", 0.25, 0.25, 0], ["W", "4e", 0, 0.1915, 0.25], ["O", "8f", 0.1017, 0.0973, 0.6478], ["O", "8f", 0.1228, 0.3764, 0.2141]], "relaxed_in": "r²SCAN+U (U = 1.7 eV on Mn and 3 eV on W)", "starting_structure": "a calculated one from the Open Quantum Materials Database"}, "values": {"filled_shells": {"Mn 3d": {"electrons_per_atom": 5.1, "centre_eV": -2.89, "lower_mark_eV": -5.2, "upper_mark_eV": -1.0}, "W 5d": {"electrons_per_atom": 3.0, "centre_eV": -5.5, "lower_mark_eV": -7.0, "upper_mark_eV": -3.0}, "O 2p": {"electrons_per_atom": 4.9, "centre_eV": -4.01, "lower_mark_eV": -6.6, "upper_mark_eV": -2.0}}, "shares_within_0.3_eV_of_the_valence_band_top_percent": {"Mn 3d": 47, "O 2p": 42, "W 5d": 6, "the rest": 5}, "shares_within_0.3_eV_of_the_conduction_band_bottom_percent": {"W 5d": 66, "O 2p": 22, "Mn 3d": 4, "the rest": 8}, "shares_of_the_highest_filled_state_percent": {"Mn 3d": 45, "O 2p": 45, "W 5d": 4, "the rest": 6}, "shares_of_the_lowest_empty_state_percent": {"W 5d": 67, "O 2p": 18, "Mn 3d": 7, "the rest": 7}}, "ground_state": {"method": "r²SCAN+U", "program": "our DFT code", "energy_above_hull_meV_per_atom": 66, "magnetic_order": "antiferromagnetic"}, "notes_on_the_results": {"notes": ["The remaining notes are on the crystal's structure and ground state.", "The crystal lies 66 meV per atom above another structure of this formula, a measured one (COD 9013908) in space group P2/c."]}, "run_times": {"this_property": ["Our DFT code, r²SCAN+U single point with density of states (24 atoms, 80 k-points, 720-point k-mesh for the density of states, spin-polarised): 4.5 min on 16 vCPUs (Intel Xeon)."]}}